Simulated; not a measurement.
{"formula": "BaCu2S2", "space_group": "I4_1/amd", "property": "relaxed structure and formation energy", "method": {"name": "r²SCAN", "program": "dft", "known_error": "On compounds other than oxides and halides in our tests, it missed measured formation enthalpies by 0.06 eV per atom and volumes by 1.6% on average. Its competing phases and elements may have used any of our builds. Put on one zero, their energies agreed within 0.13 meV per atom in nine of ten, but about one magnetic run in fifty ended in another state."}, "notes": ["A learned potential took the relaxation's first steps, and DFT finished it. No distortion of lower symmetry was looked for, except any that an order of spins or orbitals brings, so the crystal may be unstable against one.", "The hull is built from a list of measured and predicted phases of these elements, in the same method. Most of those were relaxed by a learned potential and then loosely by DFT, which in a few left the potential's cell as it was.", "In our tests the cohesive energies of 22 transition metals missed by 0.4 eV per atom on average, and a compound carries its elements' errors in proportion.", "The formation energy is relative to bcc Ba, fcc Cu and orthorhombic S₈.", "r²SCAN puts Cu's and Ag's filled d levels too high, so such a compound's gap is typically 0.6 to 1.1 eV too narrow, and can close."], "values": {"formation_energy_eV_per_atom": -1.081, "energy_above_hull_meV_per_atom": 49, "cohesive_energy_eV_per_atom": 4.23, "band_gap_eV": 1.79, "gap_is_direct": false, "least_direct_gap_eV": 1.81, "density_g_per_cm3": 4.36, "volume_Å3_per_atom": 25.0, "magnetic_order": "none", "dimensions_of_bonding": 3, "is_polar": false, "nearest_neighbours_Å": {"Cu–S": 2.14, "Ba–S": 3.16}, "neighbours": {"Ba": "6 S (2 at 3.16 and 4 at 3.20 Å) [BaS₆ octahedron]", "Cu": "2 S at 2.14 Å (180° apart)", "S": "2 Cu at 2.14 Å (97° apart) and 3 Ba (1 at 3.16 and 2 at 3.20 Å)"}, "shortest_distances_of_other_pairs_Å": {"Cu–Cu": 3.2, "Ba–Cu": 3.89}, "lowest_mixture_of_other_formulas": [{"formula": "BaCu3S3", "space_group": "Pm-3n", "share_of_atoms": 0.7, "formation_energy_eV_per_atom": -0.911, "structure_is_from": "Alexandria"}, {"formula": "BaS", "space_group": "Fm-3m", "share_of_atoms": 0.2, "formation_energy_eV_per_atom": -2.428, "structure_is_from": "the Materials Project"}, {"formula": "Cu", "share_of_atoms": 0.1}], "energy_above_that_mixture_meV_per_atom": 42}, "measured": ["Measured on BaCu2S2 (α, Pnma): band gap 2.3 eV.", "Measured on BaCu2S2 (phase not stated): band gap 2.3 eV.", "Measured on BaCu2S2 (Pnma): volume 19.67 Å³/atom (diffraction)."], "structure": {"origin_choice": 2, "cell": {"a": 6.396, "c": 12.222}, "sites": [["Ba", "4a", 0, 0.75, 0.125], ["Cu", "8d", 0, 0, 0.5], ["S", "8e", 0, 0.25, 0.1337]], "relaxed_in": "r²SCAN", "before_relaxation": {"source": "a guess, made by putting other elements into another crystal's structure, and relaxing or resizing it with learned potentials", "space_group": "I4_1/amd", "origin_choice": 2, "cell": {"a": 6.383, "c": 12.188}, "sites": [["Ba", "4a", 0, 0.75, 0.125], ["Cu", "8d", 0, 0, 0.5], ["S", "8e", 0, 0.25, 0.1327]]}}, "notes_on_the_results": {"notes": ["Through its 6 S, Ba shares edges with 4 Ba, and corners with 4 Ba (Ba–S–Ba 176°). That count leaves out Cu.", "The crystal lies 49 meV per atom above another structure of this formula, one from our own calculations in space group P2_1/c. That structure has a formation energy of −1.130 eV per atom and 21.3 Å³ per atom, and is listed with 20 atoms in its primitive cell. On its own mesh of k-points, that structure's gap is 1.4 eV in r²SCAN.", "Another structure of this formula, a measured one (COD 1521193) in space group Pnma, lies 39 meV per atom below the crystal.", "The relaxed crystal is itself among the listed phases, one built by analogy with a form of BaAu₂S₂.", "No moments survive from a start with parallel spins.", "The band gap is indirect, from the zone-boundary point k = (0, 0, 1) to Γ. The least direct gap lies at Γ. Here k is in the reciprocal axes of the conventional cell."]}, "run_times": {"relaxation_and_ground_state": ["The learned potential PET-MAD, first guess at the structure, which DFT may not use (10 atoms): 14 s on 4 vCPUs (AMD EPYC).", "r²SCAN single point, 2 runs (10 atoms): 6 s (36 k-points, spin-polarised) and 9 s (147 k-points) on 4 vCPUs (AMD EPYC).", "r²SCAN relaxation (10 atoms, 36 k-points, 5 steps): 6 s on 4 vCPUs (AMD EPYC).", "r²SCAN single point with band energies, 2 runs (10 atoms, 36 k-points): 7 s (bands at 6 k-points) and 10 s (bands at 39 k-points) on 4 vCPUs (AMD EPYC).", "Together these used 3.5 vCPU-minutes."]}}